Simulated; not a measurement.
{"formula": "C19H15N3OS", "space_group": "P2_1", "property": "band gap", "method": {"name": "HSE06, without phonons or spin–orbit coupling, but for the values that name the coupling", "program": "dft", "known_error": ""}, "notes": ["Coordinates of k are in the reciprocal axes of the conventional cell."], "values": {"band_gap_eV": 3.38, "gap_type": "direct", "valence_top_at": "zone-boundary point k = (0.5, 0, 0)", "conduction_bottom_at": "zone-boundary point k = (0.5, 0, 0)", "least_direct_gap_eV": 3.38, "band_gap_with_spin_orbit_eV": 3.38}, "structure": {"cell": {"a": 9.704, "b": 8.157, "c": 10.859, "beta": 112.69}, "sites": [["C", "2a", 0.0101, 0, 0.3683], ["C", "2a", 0.0366, 0.0551, 0.2583], ["C", "2a", 0.0302, 0.7444, 0.9414], ["C", "2a", 0.0456, 0.6864, 0.8176], ["C", "2a", 0.0972, 0.5762, 0.5959], ["C", "2a", 0.1158, 0.2314, 0.0434], ["C", "2a", 0.1146, 0.225, 0.9188], ["C", "2a", 0.1542, 0.7612, 0.7814], ["C", "2a", 0.1791, 0.7077, 0.6705], ["C", "2a", 0.2037, 0.1659, 0.7422], ["C", "2a", 0.2357, 0.2237, 0.8723], ["C", "2a", 0.2381, 0.5982, 0.3149], ["C", "2a", 0.2828, 0.346, 0.2509], ["C", "2a", 0.3133, 0.1591, 0.6901], ["C", "2a", 0.356, 0.0892, 0.1933], ["C", "2a", 0.3806, 0.2811, 0.9468], ["C", "2a", 0.4381, 0.0905, 0.3441], ["C", "2a", 0.4577, 0.2107, 0.7673], ["C", "2a", 0.4906, 0.2721, 0.8953], ["H", "2a", 0.0035, 0.2173, 0.8413], ["H", "2a", 0.0726, 0.8958, 0.4242], ["H", "2a", 0.1158, -0.0103, 0.2285], ["H", "2a", 0.1185, 0.5328, 0.5106], ["H", "2a", 0.091, 0.1258, 0.6826], ["H", "2a", 0.2169, 0.8631, 0.8405], ["H", "2a", 0.2613, 0.7683, 0.6413], ["H", "2a", 0.2962, 0.9748, 0.1579], ["H", "2a", 0.2859, 0.1142, 0.5893], ["H", "2a", 0.4061, 0.3367, 0.0437], ["H", "2a", 0.3795, 0.0195, 0.3939], ["H", "2a", 0.4337, 0.108, 0.1437], ["H", "2a", 0.3967, 0.812, 0.0457], ["H", "2a", 0.4558, 0.7064, 0.2727], ["H", "2a", 0.4476, 0.5467, 0.6249], ["O", "2a", 0.1382, 0.8022, 0.0327], ["N", "2a", 0.2034, 0.4812, 0.2266], ["N", "2a", 0.2475, 0.224, 0.161], ["N", "2a", 0.2601, 0.7121, 0.3857], ["S", "2a", 0.4417, 0.3048, 0.3931]], "relaxed_in": "r²SCAN+rVV10", "starting_structure": "a measured one from the Crystallography Open Database"}, "ground_state": {"method": "r²SCAN+rVV10", "program": "dft", "energy_above_hull_meV_per_atom": 248, "band_gap_eV": 2.62, "magnetic_order": "none"}, "notes_on_the_results": {"notes": ["Spin–orbit coupling doesn't change the gap in r²SCAN on this structure, and so is taken not to change HSE06's.", "The remaining notes are on the crystal's structure and ground state.", "Its volume ends 5% smaller than in the measured structure from which it began. The calculation leaves out thermal and zero-point expansion."]}, "run_times": {"this_property": ["HSE06 single point with band energies (78 atoms, 12 k-points, bands at 6 k-points): 54 s on 32 vCPUs (Intel Xeon).", "r²SCAN single point, 2 runs (78 atoms): 17 s (18 k-points) and 61 s (60 k-points) on 16 vCPUs (Intel Xeon).", "r²SCAN single point with band energies, 3 runs (78 atoms, 18 k-points): from 19 s (bands at 18 k-points) to 94 s (bands at 60 k-points) on 16 vCPUs, summing to 2.4 min.", "r²SCAN+SOC single point with band energies (78 atoms, 18 k-points, with a search for the band edges over many further k-points): 7.9 min on 16 vCPUs (Intel Xeon).", "Together these used 3.6 vCPU-hours.", "Of these, the runs added for a study of the band edges with spin–orbit coupling (methods run: r²SCAN, r²SCAN+SOC) used 3.1 vCPU-hours.", "A calculation may also rest on runs that weren't added for it."]}}